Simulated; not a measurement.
{"title": "First ligand exchange, on hydroxylated anatase TiO₂(001), with 4.7 terminal OH per nm²: AlCl₃ monomer binds at O–H and loses Cl as HCl", "sort": "first ligand exchange", "process": "Steps of this sort occur in a precursor's half-cycle of atomic layer deposition. These molecules and this surface are one of many combinations that were calculated for comparison, and need not be a working process.", "equation": "O–H* + AlCl₃ → O–AlCl₂* + HCl", "notation": "A star marks what is bound to the surface. AlCl₃ arrives as a monomer. Such compounds can form dimers or chains, and the energies leave out what it takes to part those.", "surface": "hydroxylated anatase TiO₂(001), with 4.7 terminal OH per nm²", "molecules": ["AlCl₃, aluminium trichloride", "HCl, hydrogen chloride"], "series": [{"series": "on several surfaces: AlCl₃ monomer binds at X–H and loses Cl as HCl", "what_changes": "the surface", "here": "hydroxylated anatase TiO₂(001), with 4.7 terminal OH per nm²"}, {"series": "on hydroxylated anatase TiO₂(001), with 4.7 terminal OH per nm²: MCl₃ binds at O–H and loses Cl as HCl", "what_changes": "the central atom M", "here": "Al (monomer)"}, {"series": "on hydroxylated anatase TiO₂(001), with 4.7 terminal OH per nm²: AlL₃ binds at O–H and loses L as HL", "what_changes": "the ligand L", "here": "Cl (monomer)"}], "method": {"slab": "The slab was cut from the bulk crystal, with 4 trilayers, of which the lowest 2 are held. Split water has opened every third row of its Ti–O–Ti bridges, at places that were sought with the learned potential PET-MAD and ranked in r²SCAN+rVV10. Its back has the same ending, which is held too. The cell has r²SCAN+rVV10's own lattice constants. The spacing of the opened rows is this cell's, and the slab leaves out the real clean face's reconstruction. One OH in six gives no hydrogen bond. For this record DFT relaxed all but the 63 held atoms of the slab's 126 (Ti₃₆H₁₂O₇₈), in a periodic cell of 11.33 by 11.33 Å at 90° (1.28 nm²) that is 27.5 Å high.", "dft": "Plane-wave PAW DFT in our DFT code, with a cutoff of 540 eV (around which the plane waves fade out), a 2×2 mesh of k-points shifted from Γ by 0.5 and 0.5 of a step, Gaussian smearing of 0.01 eV and a dipole correction. Each gas is one molecule in a box, at the same cutoff. Structures were converged on r²SCAN+rVV10's own forces, to 0.03 eV/Å unless a doubt says otherwise, by our optimiser, in which a learned potential only chooses the next point. Each energy is then a single point with a search for lower electronic states, magnetic ones included. The values in HSE06-D3(BJ), rev-vdW-DF2, RPBE and ωB97M-V are such single points on r²SCAN+rVV10's structures, and not those methods' own minima or saddles. RPBE has no dispersion term, so can put a state that dispersion binds, as it does a large adsorbed molecule, far too high.", "search": "Paths were searched with the potential PET-MAD (PET-MAD-S 1.6, learned from r²SCAN without spin), with D3(BJ) added. From 26 choices of reacting atoms it relaxed 277 poses with the bonds half made, tried to climb from 38 of them to saddles, and drove the bonds from 20 other starts, and found 26 paths, repeats included. The choices were of these sorts: at an OH bonded to one Ti, with that group's own hydrogen; at an OH bonded to one Ti, with the proton of a neighbour, an OH bonded to one Ti; at an OH bonded to one Ti, with that group's own hydrogen, from a start that also touches an OH bonded to one Ti; at an OH bonded to one Ti, with that group's own hydrogen, from a start that also touches an O atom bonded to three Ti. A second learned potential made 176 further searches for saddles and relaxed 200 poses of the adsorbed gas. 9 of the lowest paths were then tried in DFT. The record gives one that runs downhill from the gas if there is one, and otherwise the lowest, preferring those without side reactions. Each saddle has a negative curvature in DFT, and was followed down on both sides. A lower path, or another reaction altogether, may exist. Any barrier between the gas and the path's start wasn't searched for in DFT.", "zero_point_terms": "They are harmonic, from the vibrations of 7 atoms at and around the reacting bonds, with all the others held. Each is for r²SCAN+rVV10's own states, and needn't suit a method whose value is between others.", "warnings": "The optimiser's points go through the program's interface for dynamics, which can warn of a trajectory's energy whenever the search jumps to an unrelated structure. A real change of electronic state at a given structure shows against its single point, and is then listed as a doubt."}, "known_errors": ["This sort of step missed our check against measurements. Against 4 measured apparent activation energies, of silanes with silica's OH and of water with Al–CH₃, with zero-point terms added, r²SCAN+rVV10 was off by 0.27 eV on average (31% of their mean size), and too low in 2. On the same structures the error was 0.26 eV (30%) in HSE06-D3(BJ), 0.28 eV (33%) in rev-vdW-DF2, 0.48 eV (56%) in RPBE. Of 5 differences over 0.3 eV between those cases, r²SCAN+rVV10 had the right sign in 3, and was off by 0.45 eV (55%) on average. One reference was measured in supercritical CO₂, and one is our slope through two measured rates. No barrier of a metal precursor, or on a nitride, was checked. As a rough test of energies, one molecule's ligand exchanges in r²SCAN+rVV10 released this share of a whole cycle's measured heat, which includes the film's condensation: 72% for Al₂O₃.", "In 97 random steps of this kind, searched with one potential, a second search with twice the tries found a path more than 0.1 eV lower, or one with no barrier, in 16, where barriers averaged 0.9 eV. Three slower ones hadn't ended, and neither search can find a mechanism that wasn't among its routes.", "On our structures, mostly of non-metals, VASP's single points repeated 133 of r²SCAN+rVV10's barriers to 0.008 eV on average (1% of their mean size), and 159 reaction energies to 0.012 eV (1%). A finer k-mesh moved such values by under 0.01 eV on average (under 1%), and by 0.17 eV at most.", "Energies are electronic ones, extrapolated to no smearing, with no zero-point, thermal or entropy terms and no spin–orbit coupling. They hold for this slab and coverage, and the slab's size wasn't varied for this case."], "reacting_bonds": {"site_and_mechanism": "at an OH bonded to one Ti, with that group's own hydrogen", "bonds_to_form": ["H126–Cl128", "Al127–O123"], "bonds_to_break": ["O123–H126"], "bonds_free_to_break_or_stay": ["Al127–Cl128"]}, "outcome": "4 saddles were found on the path.", "values": [{"quantity": "barrier", "definition": "The energy of saddle 4 less that of the adsorbed complex. It's the path's largest rise from a minimum to a later saddle. The path itself starts 0.17 eV above the latter, and no barrier between those two was calculated. In rev-vdW-DF2 and RPBE, another of the path's saddles or minima gives a larger value, which is the one given.", "eV": {"r²SCAN+rVV10": 0.83, "HSE06-D3(BJ)": 0.94, "rev-vdW-DF2": 0.91, "RPBE": 1.26, "ωB97M-V": 1.0}, "agreement": "The slab's 4 methods with dispersion span 0.17 eV, or 20% of r²SCAN+rVV10's value.", "zero_point_term_to_add_eV": {"r²SCAN+rVV10": -0.13}}, {"quantity": "saddle's energy from the gas", "definition": "The energy of saddle 4 less that of the reactants apart. It's negative where the saddle lies below the gas's level. In rev-vdW-DF2 and RPBE, another of the path's saddles or minima gives a larger value, which is the one given.", "eV": {"r²SCAN+rVV10": -1.4, "HSE06-D3(BJ)": -1.44, "rev-vdW-DF2": -1.09, "RPBE": -0.03, "ωB97M-V": -1.2}, "agreement": "The slab's 4 methods with dispersion agree on the sign, and span 0.35 eV, or 25% of r²SCAN+rVV10's value.", "zero_point_term_to_add_eV": {"r²SCAN+rVV10": -0.09}}, {"quantity": "reverse barrier, out of an earlier well", "definition": "The energy of saddle 3 less that of intermediate 4. It's the largest such rise on the way back from the path's end. In RPBE and ωB97M-V, another of the path's saddles or minima gives a larger value, which is the one given. Intermediate 4 comes before the step's own change is complete, and from the path's end back to it the largest rise is only 0.57 eV in r²SCAN+rVV10.", "eV": {"r²SCAN+rVV10": 0.71, "HSE06-D3(BJ)": 0.68, "rev-vdW-DF2": 0.62, "RPBE": 0.81, "ωB97M-V": 0.76}, "agreement": "The slab's 4 methods with dispersion span 0.14 eV, or 20% of r²SCAN+rVV10's value.", "zero_point_term_to_add_eV": {"r²SCAN+rVV10": -0.03}}, {"quantity": "adsorption energy", "definition": "The energy of the adsorbed complex less that of the reactants apart. It's negative where the gas binds, before it reacts. Only places near the reacting sites were searched.", "eV": {"r²SCAN+rVV10": -2.22, "HSE06-D3(BJ)": -2.38, "rev-vdW-DF2": -2.0, "RPBE": -1.29, "ωB97M-V": -2.2}, "agreement": "The slab's 4 methods with dispersion agree on the sign, and span 0.38 eV, or 17% of r²SCAN+rVV10's value. RPBE, without dispersion, has the same sign as r²SCAN+rVV10.", "zero_point_term_to_add_eV": {"r²SCAN+rVV10": 0.04}}, {"quantity": "reaction energy", "definition": "The energy of the products apart less that of the reactants apart. It's negative where the step releases energy. The surface after was relaxed from this path's end, and may not be in its lowest form.", "eV": {"r²SCAN+rVV10": -1.63, "HSE06-D3(BJ)": -1.72, "rev-vdW-DF2": -1.45, "RPBE": -0.9, "ωB97M-V": -1.65}, "agreement": "The slab's 4 methods with dispersion agree on the sign, and span 0.27 eV, or 17% of r²SCAN+rVV10's value. RPBE, without dispersion, has the same sign as r²SCAN+rVV10.", "zero_point_term_to_add_eV": {"r²SCAN+rVV10": -0.08}}, {"quantity": "reaction energy before anything leaves", "definition": "The energy of the path's end less that of the reactants apart.", "eV": {"r²SCAN+rVV10": -1.97, "HSE06-D3(BJ)": -2.08, "rev-vdW-DF2": -1.72, "RPBE": -0.84, "ωB97M-V": -1.96}, "agreement": "The slab's 4 methods with dispersion agree on the sign, and span 0.36 eV, or 18% of r²SCAN+rVV10's value. RPBE, without dispersion, has the same sign as r²SCAN+rVV10.", "zero_point_term_to_add_eV": {"r²SCAN+rVV10": -0.03}}, {"quantity": "desorption energy of what leaves", "definition": "The energy of the products apart less that of the path's end. It includes the surface's relaxation afterwards, and no barrier to it was searched for.", "eV": {"r²SCAN+rVV10": 0.33, "HSE06-D3(BJ)": 0.35, "rev-vdW-DF2": 0.27, "RPBE": -0.06, "ωB97M-V": 0.31}, "agreement": "The slab's 4 methods with dispersion agree on the sign, and span 0.08 eV, or 24% of r²SCAN+rVV10's value. RPBE, without dispersion, has the opposite sign to r²SCAN+rVV10.", "zero_point_term_to_add_eV": {"r²SCAN+rVV10": -0.05}}], "rate_constants": {"about": "log₁₀ of rates in s⁻¹ over one saddle at one site, by harmonic transition-state theory. Each takes its method's energies, and r²SCAN+rVV10's quantum vibrations of the atoms that the zero-point terms cover, with those under 50 cm⁻¹ raised to that. The spread is that of the methods with dispersion. It isn't the whole error, since tunnelling, other paths, anharmonic motion and the other atoms' entropy are left out. None is given where a barrier is too low for the theory, or from a molecule that the method binds by under 3kT. They haven't been checked against measurements, and aren't rates of growth or etching.", "tables": [{"of": "From the adsorbed complex over saddle 4. The molecule can desorb instead, so this doesn't rank gases by how readily they react. In rev-vdW-DF2 and RPBE another saddle or minimum gives a larger rise, so there the step is probably slower.", "rates": [{"celsius": 100, "log10_per_second": {"r²SCAN+rVV10": 2.9, "HSE06-D3(BJ)": 1.4, "rev-vdW-DF2": 2.6, "RPBE": -0.7, "ωB97M-V": 0.6}, "spread_in_decades": 2.3}, {"celsius": 200, "log10_per_second": {"r²SCAN+rVV10": 4.9, "HSE06-D3(BJ)": 3.7, "rev-vdW-DF2": 4.7, "RPBE": 2.0, "ωB97M-V": 3.1}, "spread_in_decades": 1.8}, {"celsius": 300, "log10_per_second": {"r²SCAN+rVV10": 6.2, "HSE06-D3(BJ)": 5.2, "rev-vdW-DF2": 6.0, "RPBE": 3.9, "ωB97M-V": 4.7}, "spread_in_decades": 1.5}, {"celsius": 400, "log10_per_second": {"r²SCAN+rVV10": 7.1, "HSE06-D3(BJ)": 6.3, "rev-vdW-DF2": 7.0, "RPBE": 5.1, "ωB97M-V": 5.9}, "spread_in_decades": 1.2}]}, {"of": "Backwards from intermediate 4 over saddle 3. In RPBE another saddle or minimum gives a larger rise, so there the step is probably slower.", "rates": [{"celsius": 100, "log10_per_second": {"r²SCAN+rVV10": 3.2, "HSE06-D3(BJ)": 3.5, "rev-vdW-DF2": 4.3, "RPBE": null, "ωB97M-V": 2.6}, "spread_in_decades": 1.7}, {"celsius": 200, "log10_per_second": {"r²SCAN+rVV10": 5.1, "HSE06-D3(BJ)": 5.4, "rev-vdW-DF2": null, "RPBE": null, "ωB97M-V": 4.7}}, {"celsius": 300, "log10_per_second": {"r²SCAN+rVV10": 6.4, "HSE06-D3(BJ)": 6.6, "rev-vdW-DF2": null, "RPBE": null, "ωB97M-V": 6.1}}, {"celsius": 400, "log10_per_second": {"r²SCAN+rVV10": 7.3, "HSE06-D3(BJ)": 7.5, "rev-vdW-DF2": null, "RPBE": null, "ωB97M-V": 7.0}}]}]}, "notes": ["Where two minima follow each other on the path, the saddle between them wasn't located. They can differ in conformation or in bonding.", "A separate search over sites and conformers found no product of this equation alone that lies more than 0.05 eV below this path's."], "states": {"about": "All of these are r²SCAN+rVV10's, unless a key names another method. An atom's number is its place in the cell, and a bonded neighbour is any atom within about 1.3 times the sum of the covalent radii, which at a saddle can be a mere contact. Energies count from the surface before the step, with any arriving gas far away. An imaginary wavenumber is from DFT's curvature along a direction that the optimiser's model gave, so its size is a lower limit. Stiff vibrations are the harmonic ones above 1300 cm⁻¹, of the atoms around the reacting bonds alone. A slab's gap and edges are those of the whole thin slab at its k-points, surface states and underside included, so they aren't the material's own. Those points omit Γ, so they can overstate even the slab's gap, and serve only to compare states. Where a molecule has no bound empty level, its LUMO is a state of its box. The dipole is the whole cell's, and is positive where its positive end is on top.", "in_order": [{"state": "the surface before the step", "is": "a minimum", "lengths_Å": {"O123–H126": 0.96}, "stiff_vibrations_per_cm": [3820], "bonded_neighbours_Å": {"O123": "H126 0.96, Ti106 1.85", "H126": "O123 0.96"}, "bader_charges_e": {"O123": -1.17, "H126": 0.61}, "gap_eV": {"r²SCAN+rVV10": 3.1, "HSE06-D3(BJ)": 4.25}, "band_edges_from_the_vacuum_eV": {"r²SCAN+rVV10": {"highest_filled": -8.0, "lowest_empty": -4.9}, "HSE06-D3(BJ)": {"highest_filled": -8.79, "lowest_empty": -4.54}}, "dipole_e_Å": 0.01}, {"state": "the arriving gas", "is": "a molecule of AlCl₃", "lengths_Å": {"Al127–Cl128": 2.07}, "bonded_neighbours_Å": {"Al127": "Cl129 2.07, Cl130 2.07, Cl128 2.07", "Cl128": "Al127 2.07"}, "bader_charges_e": {"Al127": 2.44, "Cl128": -0.81}, "homo_lumo_gap_eV": {"r²SCAN+rVV10": 6.51, "HSE06-D3(BJ)": 7.14}}, {"state": "the adsorbed complex", "is": "a minimum off the path, the lowest that was found with the gas whole, which may lie at another site", "energy_eV": -2.22, "lengths_Å": {"Al127–Cl128": 2.13, "Al127–O117": 1.81, "Al127–Ti107": 3.37}, "stiff_vibrations_per_cm": [3505], "bonded_neighbours_Å": {"Ti107": "O114 1.76, O117 1.90, O95 1.94, O99 1.94, O88 1.97", "O117": "H120 1.04, Al127 1.81, Ti107 1.90", "Al127": "O117 1.81, Cl130 2.13, Cl128 2.13, Cl129 2.13", "Cl128": "Al127 2.13"}, "bader_charges_e": {"Ti107": 2.32, "O117": -1.4, "Al127": 2.5, "Cl128": -0.82, "sum over the atoms from the gas": 0.05}, "gap_eV": {"r²SCAN+rVV10": 2.64, "HSE06-D3(BJ)": 3.63}, "dipole_e_Å": -0.53, "other_bonds_since_the_reactants": "O117–Al127 formed"}, {"state": "the path's start", "is": "a minimum", "energy_eV": -2.05, "lengths_Å": {"H126–Cl128": 4.6, "Al127–O123": 3.54, "O123–H126": 0.97, "Al127–Cl128": 2.15}, "other_bonds_since_the_reactants": "O116–Al127 formed"}, {"state": "intermediate 1", "is": "a minimum", "energy_eV": -1.68, "lengths_Å": {"H126–Cl128": 2.26, "Al127–O123": 3.37, "O123–H126": 0.97, "Al127–Cl128": 2.16}, "other_bonds_since_the_reactants": "O116–Al127 formed"}, {"state": "saddle 1", "is": "a saddle", "energy_eV": -1.55, "lengths_Å": {"H126–Cl128": 2.67, "Al127–O123": 3.15, "O123–H126": 0.97, "Al127–Cl128": 2.14}, "angles_deg": {"O123–H126–Cl128": 132, "Al127–Cl128–H126": 77, "H126–O123–Al127": 74, "Cl128–Al127–O123": 77}, "imaginary_wavenumber_per_cm": 30, "stiff_vibrations_per_cm": [3660], "bonded_neighbours_Å": {"O123": "H126 0.97, Ti106 1.86", "H126": "O123 0.97", "Al127": "O116 1.81, Cl129 2.10, Cl128 2.14, Cl130 2.17", "Cl128": "Al127 2.14"}, "bader_charges_e": {"O123": -1.19, "H126": 0.6, "Al127": 2.5, "Cl128": -0.82}, "gap_eV": {"r²SCAN+rVV10": 2.21, "HSE06-D3(BJ)": 3.2}, "dipole_e_Å": -0.72, "other_bonds_since_the_reactants": "O116–Al127 formed"}, {"state": "intermediate 2", "is": "a minimum", "energy_eV": -1.81, "lengths_Å": {"H126–Cl128": 3.72, "Al127–O123": 2.96, "O123–H126": 0.97, "Al127–Cl128": 2.13}, "other_bonds_since_the_reactants": "Ti105–O123, Ti106–Cl130 and O116–Al127 formed"}, {"state": "saddle 2", "is": "a saddle", "energy_eV": -1.8, "lengths_Å": {"H126–Cl128": 3.54, "Al127–O123": 2.8, "O123–H126": 0.97, "Al127–Cl128": 2.13}, "angles_deg": {"O123–H126–Cl128": 90, "Al127–Cl128–H126": 65, "H126–O123–Al127": 110, "Cl128–Al127–O123": 95}, "imaginary_wavenumber_per_cm": 39, "stiff_vibrations_per_cm": [3746], "bonded_neighbours_Å": {"O123": "H126 0.97, Ti105 2.16, Ti106 2.17", "H126": "O123 0.97", "Al127": "O116 1.78, Cl129 2.12, Cl128 2.13, Cl130 2.23", "Cl128": "Al127 2.13"}, "bader_charges_e": {"O123": -1.26, "H126": 0.58, "Al127": 2.51, "Cl128": -0.81}, "gap_eV": {"r²SCAN+rVV10": 2.68, "HSE06-D3(BJ)": 3.69}, "dipole_e_Å": -0.43, "other_bonds_since_the_reactants": "Ti105–O123, Ti106–Cl130 and O116–Al127 formed"}, {"state": "intermediate 3", "is": "a minimum", "energy_eV": -2.09, "lengths_Å": {"H126–Cl128": 3.3, "Al127–O123": 1.93, "O123–H126": 0.97, "Al127–Cl128": 2.16}, "other_bonds_since_the_reactants": "Ti105–O123, Ti106–Cl130 and O116–Al127 formed, and Ti106–O123 parted"}, {"state": "saddle 3", "is": "a saddle", "energy_eV": -1.4, "lengths_Å": {"H126–Cl128": 2.47, "Al127–O123": 2.01, "O123–H126": 0.98, "Al127–Cl128": 2.19}, "angles_deg": {"O123–H126–Cl128": 104, "Al127–Cl128–H126": 64, "H126–O123–Al127": 107, "Cl128–Al127–O123": 86}, "imaginary_wavenumber_per_cm": 47, "stiff_vibrations_per_cm": [3592], "bonded_neighbours_Å": {"O123": "H126 0.98, Ti106 1.90, Al127 2.01", "H126": "O123 0.98", "Al127": "O116 1.90, O123 2.01, Cl130 2.18, Cl128 2.19, Cl129 2.20", "Cl128": "Al127 2.19"}, "bader_charges_e": {"O123": -1.29, "H126": 0.63, "Al127": 2.52, "Cl128": -0.8}, "gap_eV": {"r²SCAN+rVV10": 1.28, "HSE06-D3(BJ)": 2.24}, "dipole_e_Å": -0.96, "other_bonds_since_the_reactants": "O116–Al127 formed"}, {"state": "intermediate 4", "is": "a minimum", "energy_eV": -2.1, "lengths_Å": {"H126–Cl128": 3.08, "Al127–O123": 1.83, "O123–H126": 0.96, "Al127–Cl128": 2.16}, "stiff_vibrations_per_cm": [3846], "bonded_neighbours_Å": {"O123": "H126 0.96, Al127 1.83, Ti106 1.96", "H126": "O123 0.96", "Al127": "O123 1.83, O116 1.93, Cl128 2.16, Cl130 2.16, Cl129 2.33", "Cl128": "Al127 2.16"}, "bader_charges_e": {"O123": -1.34, "H126": 0.62, "Al127": 2.53, "Cl128": -0.81}, "gap_eV": {"r²SCAN+rVV10": 2.36, "HSE06-D3(BJ)": 3.35}, "dipole_e_Å": -0.46, "other_bonds_since_the_reactants": "Ti105–Cl129, Ti106–O116 and O116–Al127 formed, and Ti105–O116 parted"}, {"state": "saddle 4", "is": "a saddle", "energy_eV": -1.4, "lengths_Å": {"H126–Cl128": 1.51, "Al127–O123": 1.82, "O123–H126": 1.26, "Al127–Cl128": 2.55}, "angles_deg": {"O123–H126–Cl128": 146, "Al127–Cl128–H126": 56, "H126–O123–Al127": 85, "Cl128–Al127–O123": 72}, "imaginary_wavenumber_per_cm": 501, "stiff_vibrations_per_cm": [1408], "bonded_neighbours_Å": {"O123": "H126 1.26, Al127 1.82, Ti106 1.82", "H126": "O123 1.26, Cl128 1.51", "Al127": "O123 1.82, O116 1.88, Cl130 2.14, Cl129 2.16, Cl128 2.55", "Cl128": "H126 1.51, Al127 2.55"}, "bader_charges_e": {"O123": -1.31, "H126": 0.51, "Al127": 2.53, "Cl128": -0.61}, "gap_eV": {"r²SCAN+rVV10": 2.09, "HSE06-D3(BJ)": 3.08}, "dipole_e_Å": -0.7, "other_bonds_since_the_reactants": "O116–Al127 formed"}, {"state": "the path's end", "is": "a minimum", "energy_eV": -1.97, "lengths_Å": {"H126–Cl128": 1.3, "Al127–O123": 1.73, "O123–H126": 3.17, "Al127–Cl128": 3.74}, "stiff_vibrations_per_cm": [2677], "bonded_neighbours_Å": {"O123": "Al127 1.73, Ti106 1.73", "H126": "Cl128 1.30", "Al127": "O123 1.73, O116 1.81, Cl130 2.13, Cl129 2.13", "Cl128": "H126 1.30"}, "bader_charges_e": {"O123": -1.31, "H126": 0.36, "Al127": 2.54, "Cl128": -0.38}, "gap_eV": {"r²SCAN+rVV10": 2.47, "HSE06-D3(BJ)": 3.5}, "dipole_e_Å": -0.55, "other_bonds_since_the_reactants": "O116–Al127 formed"}, {"state": "the surface after the step", "is": "a minimum", "lengths_Å": {"Al127–O123": 1.73}, "bonded_neighbours_Å": {"O123": "Al127 1.73, Ti106 1.74", "Al127": "O123 1.73, O116 1.81, Cl129 2.12, Cl130 2.13"}, "bader_charges_e": {"O123": -1.31, "Al127": 2.54}, "gap_eV": {"r²SCAN+rVV10": 2.93, "HSE06-D3(BJ)": 3.95}, "band_edges_from_the_vacuum_eV": {"r²SCAN+rVV10": {"highest_filled": -8.4, "lowest_empty": -5.47}, "HSE06-D3(BJ)": {"highest_filled": -9.07, "lowest_empty": -5.12}}, "dipole_e_Å": -0.4, "other_bonds_since_the_reactants": "O116–Al127 formed"}, {"state": "the leaving gas", "is": "a molecule of HCl", "lengths_Å": {"H126–Cl128": 1.28}, "stiff_vibrations_per_cm": [2970], "bonded_neighbours_Å": {"H126": "Cl128 1.28", "Cl128": "H126 1.28"}, "bader_charges_e": {"H126": 0.29, "Cl128": -0.29}, "homo_lumo_gap_eV": {"r²SCAN+rVV10": 7.77, "HSE06-D3(BJ)": 8.29}}]}, "structures": {"about": "Positions in Å of the reacting groups and the atoms that hold them, with the vacuum along +z. The slab is periodic in its plane, so two bonded atoms may be printed a cell apart. The minima and saddles are r²SCAN+rVV10's.", "the path's start": "Ti105 11.33 6.08 15.45; Ti106 11.33 1.43 15.49; O116 11.33 5.07 17.05; O123 11.34 2.59 16.91; H126 11.08 2.42 17.84; Al127 11.22 5.58 18.80; Cl128 13.21 6.24 19.28; Cl129 9.79 7.11 18.97; Cl130 10.71 3.74 19.76", "saddle 1": "Ti105 11.29 5.97 15.58; Ti106 11.33 1.56 15.36; O116 10.53 5.34 17.33; O123 11.70 3.25 16.04; H126 12.51 3.33 16.57; Al127 10.85 4.41 18.85; Cl128 12.98 4.31 19.01; Cl129 9.86 5.43 20.39; Cl130 10.10 2.38 18.67", "saddle 2": "Ti105 11.27 5.84 15.53; Ti106 11.32 1.61 15.46; O116 10.54 5.37 17.38; O123 11.66 3.72 15.78; H126 12.62 3.71 15.69; Al127 10.96 4.02 18.47; Cl128 12.95 4.38 19.15; Cl129 9.44 4.12 19.94; Cl130 10.85 1.87 17.92", "saddle 3": "Ti105 11.28 6.01 15.42; Ti106 11.35 1.43 15.53; O116 10.66 4.51 16.48; O123 11.88 2.43 17.06; H126 12.80 2.26 17.34; Al127 11.19 3.93 18.21; Cl128 13.18 3.91 19.14; Cl129 10.59 5.90 18.96; Cl130 9.69 2.60 19.06", "saddle 4": "Ti105 11.30 6.03 15.48; Ti106 11.35 1.39 15.50; O116 10.66 4.82 16.84; O123 11.59 2.37 17.02; H126 12.15 1.78 17.97; Al127 11.32 3.71 18.21; Cl128 12.57 1.85 19.42; Cl129 12.73 5.21 18.89; Cl130 9.50 3.45 19.30", "the path's end": "Ti105 11.29 6.05 15.50; Ti106 11.36 1.40 15.49; O116 10.66 5.10 17.11; O123 11.51 2.57 16.76; H126 14.06 1.46 18.29; Al127 11.25 3.67 18.07; Cl128 13.29 0.67 18.97; Cl129 12.94 4.38 19.14; Cl130 9.65 3.02 19.30"}, "run_times": ["search for the step's paths with the learned potential PET-MAD and D3(BJ) (130 atoms): 10,934 s on 16 vCPUs (AMD EPYC).", "first guesses at the step's saddles with the learned potential PET-MAD and D3(BJ) (130 atoms): 531 s on 16 vCPUs (AMD EPYC).", "searches for saddles and their ends with a learned potential, and not DFT, 3 runs (130 atoms): 43 to 366 s each on one shared H100.", "turning groups about their bonds, with no energies: 3 s on 4 vCPUs (AMD EPYC).", "relaxations with a learned potential, and not DFT, 2 runs (128 to 130 atoms): 41 to 50 s each on one shared H100.", "checks of the proposed structures with the learned potential PET-MAD and D3(BJ), 2 runs (130 atoms): 68 to 551 s each on 8 vCPUs (AMD EPYC).", "r²SCAN+rVV10 relaxation in our DFT code, with the learned potential PET-MAD choosing the steps, 12 runs (126 to 130 atoms): 74 to 257 s each on 16 vCPUs (AMD EPYC, Intel Xeon).", "r²SCAN+rVV10 single point in our DFT code, with a search for lower electronic states, 22 runs (126 to 130 atoms): 214 to 1,988 s each on 16 vCPUs (AMD EPYC, AMD EPYC 9755, Intel Xeon, Intel Xeon 6975P-C).", "r²SCAN+rVV10 relaxation of a molecule in our DFT code, with the learned potential PET-MAD choosing the steps, 2 runs (2 to 4 atoms): 16 s each on 8 vCPUs (AMD EPYC).", "r²SCAN+rVV10 single point of a molecule in our DFT code, with a search for lower electronic states, 2 runs (2 to 4 atoms): 17 to 27 s each on 8 vCPUs (AMD EPYC).", "r²SCAN+rVV10 search for saddles and their ends in our DFT code, with the learned potential PET-MAD choosing the steps (130 atoms): 24,756 s on 16 vCPUs (Intel Xeon).", "search for the lowest product with the learned potential PET-MAD and D3(BJ) (130 atoms): 757 s on 16 vCPUs (AMD EPYC).", "rev-vdW-DF2 single point of a molecule in our DFT code, with a search for lower electronic states, 2 runs (2 to 4 atoms): 15 to 18 s each on 8 vCPUs (AMD EPYC, AMD EPYC 9755).", "RPBE single point of a molecule in our DFT code, with a search for lower electronic states, 2 runs (2 to 4 atoms): 7 to 9 s each on 8 vCPUs (AMD EPYC, AMD EPYC 9755).", "HSE06-D3(BJ) single point of a molecule in our DFT code, with a search for lower electronic states, 2 runs (2 to 4 atoms): 15 to 28 s each on 8 vCPUs (AMD EPYC, Intel Xeon).", "ωB97M-V single point of a molecule in our DFT code, with a search for lower electronic states, 2 runs (2 to 4 atoms): 33 to 71 s each on 8 vCPUs (AMD EPYC, Intel Xeon).", "rev-vdW-DF2 single point in our DFT code, with a search for lower electronic states, 2 runs (126 to 130 atoms): 97 to 508 s each on 16 vCPUs (AMD EPYC, Intel Xeon).", "RPBE single point in our DFT code, with a search for lower electronic states, 2 runs (126 to 130 atoms): 88 to 109 s each on 16 vCPUs (AMD EPYC).", "HSE06-D3(BJ) single point in our DFT code, with a search for lower electronic states (126 atoms): 38 s on one H200.", "ωB97M-V single point in our DFT code, with a search for lower electronic states (126 atoms): 80 s on one H200.", "rev-vdW-DF2 single points on 7 structures in our DFT code, with a search for lower electronic states (130 atoms): 1,979 s on 16 vCPUs (Intel Xeon).", "RPBE single points on 7 structures in our DFT code, with a search for lower electronic states (130 atoms): 1,315 s on 16 vCPUs (AMD EPYC 9755).", "HSE06-D3(BJ) single points on 7 structures in our DFT code, with a search for lower electronic states (130 atoms): 272 s on one H100.", "ωB97M-V single points on 7 structures in our DFT code, with a search for lower electronic states (130 atoms): 586 s on one H100.", "r²SCAN+rVV10 force constants by finite differences in our DFT code, 9 runs (126 to 130 atoms): 380 to 5,437 s each on 16 vCPUs (AMD EPYC, Intel Xeon, Intel Xeon 6975P-C).", "r²SCAN+rVV10 force constants by finite differences in our DFT code, 2 runs (2 to 4 atoms): 56 to 61 s each on 8 vCPUs (AMD EPYC, Intel Xeon).", "HSE06-D3(BJ) single point in our DFT code, with a search for lower electronic states (130 atoms): 36 s on one H100.", "ωB97M-V single point in our DFT code, with a search for lower electronic states (130 atoms): 92 s on one H100."]}